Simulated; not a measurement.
{"formula": "NiSbS", "space_group": "P2_13", "property": "surface energy and work function", "of": {"face": "(1 0 0)", "termination": "SbS, with Ni at 0.63 Å beneath it as cut"}, "method": {"name": "r²SCAN on a slab", "program": "dft", "known_error": "In our r²SCAN tests, work functions were 0.2 eV too low on average and up to 0.7 (37 faces of 16 crystals), and five elements' mean surface energies within 21% of measurement; compounds' are untested."}, "notes": ["The slab has no spin, so any moment that Ni would take up at the face is left out.", "The surface stress is rough: in our test on one face of a metal, it went from 0.8 to 1.9 N/m with the mesh and the thickness.", "The cut breaks 5.7 Ni–S (2.38 Å) and 5.7 Ni–Sb (2.55 Å) bonds per nm², for the two new faces together.", "The slab is bare and stoichiometric. A learned potential (PET-OMat) chose its cut and starting positions, from which r²SCAN relaxed it. A reconstruction may have been missed, and no other thickness was tried.", "The values leave out spin–orbit coupling."], "values": {"surface_energy_J_per_m2": 0.51, "work_function_eV": 4.77, "tensile_surface_stress_averaged_over_directions_N_per_m": 2.2, "outer_atoms_move_out_from_slab_middle_A": {"S": -0.09, "Sb": 0.06}}, "structure": {"cell": {"a": 5.933}, "sites": [["Ni", "4a", 0.2669, 0.2669, 0.2669], ["Sb", "4a", 0.6227, 0.6227, 0.6227], ["S", "4a", 0.869, 0.869, 0.869]], "relaxed_in": "r²SCAN", "starting_structure": "a measured one from the Crystallography Open Database", "slab": {"atoms": 24, "thickness_A": 11.9, "surface_cell": {"a": 5.93, "b": 5.93, "gamma": 90.0}}}, "ground_state": {"method": "r²SCAN", "program": "dft", "energy_above_hull_meV_per_atom": 0, "magnetic_order": "none"}, "run_times": {"this_property": ["The learned potential PET-OMat, first guess at the structure, which DFT may not use (12 atoms): 12 s on 4 vCPUs (AMD EPYC).", "The learned potential PET-OMat, screening and relaxations of candidate slabs, 3 runs (at most 112 atoms): from 75 s (1 face) to 4.5 min (7 faces) on 16 vCPUs (AMD EPYC), summing to 7.2 min.", "r²SCAN relaxation in a fixed cell, 4 runs (cell with vacuum): from 38 s (24 atoms, 49 k-points, 5 steps) to 99 s (48 atoms, 21 k-points, 6 steps) on 16 vCPUs (AMD EPYC), summing to 4.8 min.", "r²SCAN single point, 7 runs: from 27 s (12 atoms, 1,100 k-points) to 87 s (48 atoms, 50 k-points, cell with vacuum) on 16 vCPUs (AMD EPYC), summing to 6.6 min.", "Together these used 5.0 vCPU-hours.", "These runs were for 4 cuts of its faces together."]}}